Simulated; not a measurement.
{"formula": "NdBi2O4Cl", "space_group": "P4/mmm", "property": "lattice thermal conductivity", "of": {"temperature_K": 600}, "method": {"name": "the phonons' Boltzmann equation with three-phonon, four-phonon and isotope scattering, and wave-like tunnelling between branches, on forces from r²SCAN", "program": "Our DFT code, phono3py 4.13 and FourPhonon 1.3, with our own scripts for the force constants", "known_error": "In our test of r²SCAN near 300 K on 7 crystals with such strongly damped phonons, it was typically a factor of 1.4 from the measured value, and mostly too low."}, "notes": ["The conductivity is a mean over directions, for the perfect lattice as it is at 0 K, whether or not that survives to this temperature.", "The force constants were fitted to the forces in 90 randomly displaced supercells, with Born charges found by perturbation theory in our DFT code with r²SCAN.", "The strongest bonds set the cubic forces' share, which says little of a loosely held atom.", "The carriers' medians are weighted by the heat that each mode carries, and that of the free path needn't be the product of the other two. These medians follow whichever modes still carry the heat, so more scattering can raise them.", "The carriers' speed along a direction is only its part that way, and the figures that name no direction are of the mean.", "Branches are counted from the lowest at each wavevector.", "The phonons' mesh has 1,575 wavevectors, and a listed mode's share of the heat is that of all its equivalent wavevectors together. The modes nearest Γ also stand for the longer waves that the mesh misses, so their shares, and those of the lowest frequencies, depend on the mesh. The four-phonon rates are sampled at random, so the lifetime and share of a mode that is scattered mostly that way can be far off.", "Tunnelling between branches is in the conductivity, and is left out of the shares of the heat and of the medians.", "The grains' walls are taken to scatter every phonon. The values by axis within one grain have the bulk crystal's tunnelling.", "The 4f levels of Nd, which scatter phonons and hold heat in a real crystal, are left out.", "Wavevectors q are in the reciprocal axes of the conventional cell.", "The vibrations are calculated without spin–orbit coupling, which can shift them with such heavy atoms.", "Our tests of these vibrations against measurement had no crystal with a partly filled 4f shell in the core.", "The remaining notes are on the crystal's structure and ground state.", "Nd is calculated as trivalent, with its 4f electrons held in the core, so their moment and levels are left out. Its PAW file is pslibrary's, regenerated with an added f projector that was set by agreement with VASP.", "The gap in r²SCAN is typically 20 to 30% too narrow, by our tests.", "With spin–orbit coupling a gap in r²SCAN is usually too narrow, so it needn't be nearer the real one than the gap without.", "The ground state's values with spin–orbit coupling are our DFT code's without it, plus the changes that VASP finds in r²SCAN, since our DFT code can't add it with our PAW files that hold 4f electrons in the core."], "caution": "Some of these results are doubtful; see the notes after them.", "structure": {"cell": {"a": 3.925, "c": 9.087}, "sites": [["Nd", "1a", 0, 0, 0], ["Bi", "2h", 0.5, 0.5, 0.281], ["O", "4i", 0, 0.5, 0.1621], ["Cl", "1b", 0, 0, 0.5]], "relaxed_in": "r²SCAN", "starting_structure": "a measured one from the Crystallography Open Database"}, "values": {"conductivity_W_per_m_K": 2.7, "conductivity_by_axis_W_per_m_K": {"a": 3.8, "b": 3.8, "c": 0.64}, "isotopically_pure_conductivity_W_per_m_K": 2.7, "conductivity_in_100_nm_grains_W_per_m_K": 2.4, "conductivity_by_axis_within_one_100_nm_grain_W_per_m_K": {"a": 3.3, "b": 3.3, "c": 0.57}, "frequency_below_which_heat_is_carried_in_100_nm_grains_cm-1": {"50%": 67, "90%": 337}, "percent_of_heat_by_the_lowest_three_branches_in_100_nm_grains": 60, "lattice_thermal_diffusivity_mm2_per_s": 1.2, "isochoric_heat_capacity_MJ_per_m3_K": 2.27, "heat_carriers": {"median_free_path_nm": 9.9, "median_speed_km_per_s": 2.2, "median_lifetime_ps": 4.9, "percent_of_heat_capacity_that_carries_half_the_heat": 3.0}, "heat_carriers_along_the_best_direction": {"median_speed_km_per_s": 1.9, "median_lifetime_ps": 4.7, "percent_of_heat_capacity_that_carries_half_the_heat": 2.1}, "heat_carriers_along_the_worst_direction": {"median_speed_km_per_s": 1.1, "median_lifetime_ps": 9.8, "percent_of_heat_capacity_that_carries_half_the_heat": 0.31}, "frequency_below_which_heat_is_carried_cm-1": {"50%": 62, "90%": 324}, "percent_of_heat_by_frequency_cm-1": {"0 to 50": 38, "50 to 100": 35, "100 to 150": 7, "150 to 200": 4, "200 to 250": 1, "250 to 300": 3, "300 to 350": 5, "350 to 400": 4, "over 400": 3}, "percent_of_heat_by_branch": {"1": 21, "2": 25, "3": 19, "4": 6, "5": 3, "6": 1, "7 to 24": 26}, "modes_that_carry_the_most_heat": [{"branch": 2, "at": "q = (1/15, 0, 0)", "equivalent_wavevectors": 4, "frequency_cm-1": 18, "speed_km_per_s": 3.0, "lifetime_ps": 46, "percent_of_heat": 2.5}, {"branch": 3, "at": "q = (1/15, 0, 0)", "equivalent_wavevectors": 4, "frequency_cm-1": 26, "speed_km_per_s": 4.5, "lifetime_ps": 13, "percent_of_heat": 1.6}, {"branch": 3, "at": "q = (1/15, 1/15, 1/7)", "equivalent_wavevectors": 8, "frequency_cm-1": 40, "speed_km_per_s": 4.3, "lifetime_ps": 9.5, "percent_of_heat": 1.6}, {"branch": 3, "at": "q = (1/15, 1/15, 0)", "equivalent_wavevectors": 4, "frequency_cm-1": 40, "speed_km_per_s": 4.7, "lifetime_ps": 14, "percent_of_heat": 1.5}, {"branch": 3, "at": "q = (1/15, 0, 1/7)", "equivalent_wavevectors": 8, "frequency_cm-1": 28, "speed_km_per_s": 4.0, "lifetime_ps": 9.8, "percent_of_heat": 1.5}, {"branch": 2, "at": "q = (2/15, 1/15, 1/7)", "equivalent_wavevectors": 16, "frequency_cm-1": 32, "speed_km_per_s": 2.5, "lifetime_ps": 14, "percent_of_heat": 1.4}, {"branch": 2, "at": "q = (1/15, 0, 1/7)", "equivalent_wavevectors": 8, "frequency_cm-1": 19, "speed_km_per_s": 2.7, "lifetime_ps": 15, "percent_of_heat": 1.1}, {"branch": 2, "at": "q = (2/15, 1/15, 0)", "equivalent_wavevectors": 8, "frequency_cm-1": 32, "speed_km_per_s": 2.6, "lifetime_ps": 18, "percent_of_heat": 1.0}], "heat_capacity_weighted_anharmonic_linewidth_percent_of_frequency": 7.5, "cubic_forces_at_classical_thermal_displacements_percent_of_harmonic": 22, "four_phonon_percent_of_heat_carrying_phonons_scattering": 18, "tunnelling_percent_of_conductivity": 12}, "ground_state": {"method": "r²SCAN", "program": "our DFT code", "energy_above_hull_meV_per_atom": 0, "magnetic_order_without_4f_moments": "none"}, "notes_on_the_results": {"notes": ["The conductivity would be 28% higher without four-phonon scattering, and 1% higher in the relaxation-time approximation.", "Our own correction for the longest sound waves, which phono3py's mesh samples poorly, gives 5% of the conductivity.", "Tunnelling isn't calculated again for the mean values without four-phonon scattering, with one isotope of each element and in grains, but is held at 0.33 W/(m K).", "By the fitted force constants, the lowest optical mode at Γ is 55 cm⁻¹, moving the atoms mostly perpendicular to c, with 97% of its kinetic energy on Bi; and the lowest mode of the waves that double the cell, at Z, is 17 cm⁻¹, moving the atoms mostly perpendicular to c, with 71% of its kinetic energy on Bi and 20% on Nd. Under 40 cm⁻¹ the fit can be off by tens of cm⁻¹, and can hide a weak instability.", "At 600 K its phonons are strongly damped. Heat then also shifts their frequencies, which is left out, and can change the value by a third or more.", "A separate calculation of its harmonic spectrum, by frozen waves, found no imaginary mode at its own wavevectors.", "The remaining notes are on the crystal's structure and ground state.", "The ground state's band edges weren't searched for again with spin–orbit coupling, so its gap with that may be too wide."]}, "run_times": {"this_property": ["Drawing of randomly displaced supercells: 1 s on 4 vCPUs (AMD EPYC).", "Our DFT code, r²SCAN single point, 64 runs: from 13 s (24 atoms, 12 k-points) to 34 s (40 atoms, 2×2×2 k-mesh) on 4 vCPUs (AMD EPYC), summing to 25 min.", "Our DFT code, r²SCAN single point, 30 runs: from 11 s (40 atoms, 10 k-points) to 33 s (40 atoms, 3×3×3 k-mesh) on 16 vCPUs (AMD EPYC), summing to 7.6 min.", "Our DFT code, r²SCAN DFPT permittivity and Born charges with their ground state (8 atoms, 100 k-points, 400-point k-mesh for the field's response in a reduced basis, 1,176-point k-mesh for the sum of the electric susceptibility): 2.0 min on 4 vCPUs (AMD EPYC).", "phono3py and FourPhonon, phonon Boltzmann transport with three-phonon scattering and randomly sampled four-phonon processes, after a fit of force constants to given forces (8 atoms, 1,575 three-phonon q-points): 3.4 min on 16 vCPUs (AMD EPYC).", "Together these used 4.7 vCPU-hours."]}}